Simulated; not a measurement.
{"formula": "CsMgP", "space_group": "P4/nmm", "property": "band gap", "method": {"name": "HSE06, without phonons or spin–orbit coupling, but for the values that name the coupling", "program": "dft", "known_error": "In our tests on 150 semiconductors to which it gave 1 to 4 eV, HSE06 missed the measured gap by 0.3 eV on average, and was up to about 1 eV too narrow in ionic ones."}, "caution": "The crystal's structure or ground state is in some doubt; see the notes after the results.", "values": {"band_gap_eV": 1.96, "gap_type": "indirect", "valence_top_at": "Z", "conduction_bottom_at": "Γ", "least_direct_gap_eV": 2.01, "least_direct_gap_at": "Γ", "band_gap_with_spin_orbit_eV": 1.93}, "structure": {"origin_choice": 2, "cell": {"a": 4.502, "c": 8.407}, "sites": [["Cs", "2c", 0.25, 0.25, 0.3592], ["Mg", "2a", 0.75, 0.25, 0], ["P", "2c", 0.25, 0.25, 0.8369]], "relaxed_in": "r²SCAN+rVV10", "starting_structure": "a calculated one, made by putting other elements into a structure from the Materials Project or the Crystallography Open Database and relaxing it with the learned potential PET-OMat"}, "ground_state": {"method": "r²SCAN+rVV10", "program": "dft", "energy_above_hull_meV_per_atom": 0, "band_gap_eV": 1.54, "magnetic_order": "none"}, "notes_on_the_results": {"notes": ["The gap with spin–orbit coupling is HSE06's, less the 0.03 eV that the coupling takes from the gap in r²SCAN on this structure.", "The remaining notes are on the crystal's structure and ground state.", "The crystal's strongest bonds, judged by their lengths, formed layers before its relaxation, and now form a three-dimensional network."]}, "run_times": {"this_property": ["HSE06 single point with band energies (6 atoms, 75 k-points, bands at 3 k-points): 6 s on 16 vCPUs (Intel Xeon 6975P-C).", "r²SCAN single point, 2 runs (6 atoms): 4 s (216 k-points) and 7 s (75 k-points) on 4 vCPUs.", "r²SCAN single point with band energies, 2 runs (6 atoms, 75 k-points): 6 s (bands at 12 k-points) and 10 s (bands at 59 k-points) on 4 vCPUs (Intel Xeon).", "r²SCAN+SOC single point with band energies (6 atoms, 75 k-points, with a search for the band edges over many further k-points): 3 s on 16 vCPUs (AMD EPYC).", "Together these used 4.2 vCPU-minutes.", "Of these, the runs added for a study of the band edges with spin–orbit coupling (methods run: r²SCAN, r²SCAN+SOC) used 2.6 vCPU-minutes.", "A calculation may also rest on runs that weren't added for it."]}}